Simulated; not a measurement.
{"formula": "Ag3US4", "space_group": "P2/c", "property": "electric field gradients and quadrupole couplings", "method": {"name": "r²SCAN", "program": "dft", "known_error": "In our tests on 74 crystals, none a known magnet or with a U, 83 quadrupole couplings lay typically 10% from the measured ones, but small ones can be far off, and in four salts with nearly degenerate d orbitals Fe's Mössbauer splittings were mostly 1.6 to 3 times too large."}, "notes": ["The gradients are for atoms at rest. Vzz is the tensor's principal value of largest size. A coupling is the size of eQVzz/h, for the isotope's tabulated quadrupole moment Q (Stone, IAEA, INDC(NDS)-0833, 2021). A site's number counts its element's sites in the structure's order.", "Spin–orbit coupling is left out, which can move the gradients at and beside U. In our tests it moved some heavy elements' by next to nothing, and Bi's in Bi₂Se₃ by over half.", "The gradients are those of the magnetic state, whose order, uneven filling of the orbitals or slight distortion can give a site a gradient or an asymmetry that the structure's symmetry forbids. Where it makes a site's atoms differ, the largest is given. An NQR line leaves out the hyperfine field of that order, which would split it.", "The remaining notes are on the crystal's structure and ground state.", "A partly filled 5f shell has several states in r²SCAN, and a calculation can end in one that is up to 0.1 eV per atom above the lowest, with another gap and another ranking of the magnetic orders.", "The ground state's moments on uranium are the spins alone, without the orbital moments that spin–orbit coupling brings. The real moments on uranium, and their order, may be quite different, or they may vanish.", "r²SCAN puts the filled 5f levels of uranium too high and the empty ones too low, so the real gap may be much wider than r²SCAN's.", "r²SCAN can choose the wrong magnetic order, or give one to a crystal that really has none."], "caution": "Some of these results are doubtful; see the notes after them.", "values": {"sites": {"Ag1": {"Vzz_1e21_V_per_m2": 3.56, "asymmetry": 0.6}, "Ag2": {"Vzz_1e21_V_per_m2": -4.5, "asymmetry": 0.17}, "Ag3": {"Vzz_1e21_V_per_m2": 2.2, "asymmetry": 0.95}, "U": {"Vzz_1e21_V_per_m2": null}, "S1": {"Vzz_1e21_V_per_m2": -4.92, "asymmetry": 0.1, "Vzz_axis": "along its bonds to Ag and U", "isotope": "33S", "quadrupole_coupling_size_MHz": 8.25, "highest_NQR_line_MHz": 4.13}, "S2": {"Vzz_1e21_V_per_m2": 2.34, "asymmetry": 0.89, "Vzz_axis": "at 80° to its shortest bond (to U)", "isotope": "33S", "quadrupole_coupling_size_MHz": 3.93, "highest_NQR_line_MHz": 2.21}}}, "structure": {"cell": {"a": 6.588, "b": 7.761, "c": 6.796, "beta": 110.19}, "sites": [["Ag", "2e", 0, 0.1348, 0.25], ["Ag", "2e", 0, 0.6375, 0.25], ["Ag", "2f", 0.5, 0.3769, 0.25], ["U", "2f", 0.5, 0.8494, 0.25], ["S", "4g", 0.2425, 0.3753, 0.5118], ["S", "4g", 0.2697, 0.1093, 0.0003]], "relaxed_in": "r²SCAN", "starting_structure": "a guess, made by putting other elements into another crystal's structure, and relaxing or resizing it with learned potentials"}, "ground_state": {"method": "r²SCAN", "program": "dft", "energy_above_hull_meV_per_atom": 0, "magnetic_order": "antiferromagnetic"}, "notes_on_the_results": {"notes": ["In 10²¹ V/m², Vzz comes out as +6.19 (asymmetry 0.77) at U. That isn't given as a value, since the f shell may be partly filled, and this calculation can't be relied on for which of its orbitals are filled.", "By Löwdin's projections, S1's p orbital along the axis of Vzz holds 1.57 electrons, and the two across it 1.57 each on average; S2's p orbital along the axis of Vzz holds 1.56 electrons, and the two across it 1.54 each on average. These counts move charge from anions to cations, so they compare only between sites with like neighbours, and to about 0.03 electron. In our tests an imbalance of under 0.2 electron followed the gradient poorly.", "Where the asymmetry is near 1, Vzz's sign and axis say little.", "The remaining notes are on the crystal's structure and ground state.", "The ground state's band edges weren't searched for again with spin–orbit coupling, so its gap with that may be too wide."]}, "run_times": {"this_property": ["r²SCAN single point with electric field gradients (32 atoms, 160 k-points, spin-polarised): 2.5 min on 16 vCPUs (Intel Xeon).", "r²SCAN single point (32 atoms, 160 k-points, spin-polarised): 3.1 min on 16 vCPUs (Intel Xeon).", "Together these used 89 vCPU-minutes."]}}